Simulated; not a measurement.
{"formula": "Mo2SeS3", "space_group": "P-6m2", "property": "infrared spectrum", "method": {"name": "r²SCAN+rVV10, from the harmonic vibrations at Γ and the Born charges, with the response to a field in r²SCAN", "program": "dft", "known_error": "In our tests of r²SCAN on 200 measured infrared and Raman lines of 41 crystals, half of the frequencies were within 1.6% and nine in ten within 7%, soft ones worst, but no intensity was compared with a measurement."}, "notes": ["By symmetry, the optical modes are 5A1′ + 5E″, seen in Raman spectra alone; 6A2″, seen in infrared spectra alone; and 6E′, seen in both Raman and infrared spectra.", "Only a few kinds of bond are examined in naming a mode's motion, so it may also stretch others.", "The lines are at their harmonic, transverse frequencies. Stability away from Γ wasn't calculated. Intensities are areas, averaged over directions and for a mole of the formula as it's written. A relative one has the largest as 100, and is null where symmetry forbids the line. Brackets give the direction of the field that is absorbed. Only the main shares of the kinetic energy are given."], "caution": "Some of these results are doubtful; see the notes after them.", "values": {"infrared_active_lines": 12, "strongest_line_cm-1": 294, "its_intensity_km_per_mol": 49.5, "total_intensity_km_per_mol": 118, "highest_polar_longitudinal_frequency_cm-1": 468, "lines": [{"frequency_cm-1": 19, "symmetry": "E′ (⊥ c)", "relative_intensity": 0, "raman_active": true, "kinetic_energy": "Mo 48%, Se 33%, S 19%"}, {"frequency_cm-1": 22, "symmetry": "E″", "relative_intensity": null, "raman_active": true, "kinetic_energy": "Mo 60%, S 40%"}, {"frequency_cm-1": 30, "symmetry": "E′ (⊥ c)", "relative_intensity": 0, "raman_active": true, "kinetic_energy": "Mo 57%, S 35%"}, {"frequency_cm-1": 34, "symmetry": "A2″ (∥ c)", "relative_intensity": 0, "raman_active": false, "kinetic_energy": "Mo 48%, Se 34%, S 18%"}, {"frequency_cm-1": 38, "symmetry": "A1′", "relative_intensity": null, "raman_active": true, "kinetic_energy": "Mo 60%, S 40%"}, {"frequency_cm-1": 52, "symmetry": "A2″ (∥ c)", "relative_intensity": 0, "raman_active": false, "kinetic_energy": "Mo 58%, S 35%"}, {"frequency_cm-1": 172, "symmetry": "E″", "relative_intensity": null, "raman_active": true, "kinetic_energy": "Se 100%"}, {"frequency_cm-1": 248, "symmetry": "A1′", "relative_intensity": null, "raman_active": true, "kinetic_energy": "Se 100%", "motion": "stretches Mo–Se"}, {"frequency_cm-1": 282, "symmetry": "E″", "relative_intensity": null, "raman_active": true, "kinetic_energy": "S 100%", "motion": "stretches Mo–S"}, {"frequency_cm-1": 282, "symmetry": "E′ (⊥ c)", "relative_intensity": 0, "raman_active": true, "kinetic_energy": "S 100%", "motion": "stretches Mo–S"}, {"frequency_cm-1": 283, "symmetry": "E″", "relative_intensity": null, "raman_active": true, "kinetic_energy": "S 100%", "motion": "stretches Mo–S"}, {"frequency_cm-1": 294, "symmetry": "E′ (⊥ c)", "relative_intensity": 100, "raman_active": true, "kinetic_energy": "Mo 62%, Se 38%", "motion": "stretches Mo–Se"}, {"frequency_cm-1": 362, "symmetry": "A2″ (∥ c)", "relative_intensity": 6, "raman_active": false, "kinetic_energy": "Mo 62%, Se 38%", "motion": "stretches Mo–Se"}, {"frequency_cm-1": 378, "symmetry": "E′ (⊥ c)", "relative_intensity": 65, "raman_active": true, "kinetic_energy": "S 60%, Mo 40%", "motion": "stretches Mo–S"}, {"frequency_cm-1": 378, "symmetry": "E″", "relative_intensity": null, "raman_active": true, "kinetic_energy": "S 60%, Mo 40%", "motion": "stretches Mo–S"}, {"frequency_cm-1": 379, "symmetry": "E′ (⊥ c)", "relative_intensity": 43, "raman_active": true, "kinetic_energy": "S 60%, Mo 40%", "motion": "stretches Mo–S"}, {"frequency_cm-1": 409, "symmetry": "A1′", "relative_intensity": null, "raman_active": true, "kinetic_energy": "S 100%", "motion": "stretches Mo–S"}, {"frequency_cm-1": 411, "symmetry": "A2″ (∥ c)", "relative_intensity": 0, "raman_active": false, "kinetic_energy": "S 100%", "motion": "stretches Mo–S"}, {"frequency_cm-1": 413, "symmetry": "A1′", "relative_intensity": null, "raman_active": true, "kinetic_energy": "S 100%", "motion": "stretches Mo–S"}, {"frequency_cm-1": 465, "symmetry": "A2″ (∥ c)", "relative_intensity": 25, "raman_active": false, "kinetic_energy": "S 60%, Mo 40%", "motion": "stretches Mo–S"}, {"frequency_cm-1": 467, "symmetry": "A1′", "relative_intensity": null, "raman_active": true, "kinetic_energy": "S 61%, Mo 39%", "motion": "stretches Mo–S"}, {"frequency_cm-1": 468, "symmetry": "A2″ (∥ c)", "relative_intensity": 0, "raman_active": false, "kinetic_energy": "S 61%, Mo 39%", "motion": "stretches Mo–S"}]}, "structure": {"cell": {"a": 3.204, "c": 25.206}, "sites": [["Mo", "1a", 0, 0, 0], ["Mo", "1b", 0, 0, 0.5], ["Mo", "2h", "1/3", "2/3", 0.2456], ["Se", "2h", "1/3", "2/3", 0.4328], ["S", "2g", 0, 0, 0.1843], ["S", "2g", 0, 0, 0.307], ["S", "2h", "1/3", "2/3", 0.0613]], "relaxed_in": "r²SCAN+rVV10", "starting_structure": "a calculated one from the Alexandria database"}, "ground_state": {"method": "r²SCAN+rVV10", "program": "dft", "energy_above_hull_meV_per_atom": 9, "magnetic_order": "none"}, "notes_on_the_results": {"notes": ["The Born charges, as means over directions and each element's atoms, are −0.90 for Mo, 0.67 for Se and 0.38 for S. A line's dipole needn't follow from the mean Born charges, since their principal values run from −1.74 to −0.55 for Mo and from 0.27 to 0.87 for Se.", "The lowest vibration at Γ, at 19 cm⁻¹, is too near zero to tell whether the crystal would distort.", "The remaining notes are on the crystal's structure and ground state.", "The crystal's relaxation began in space group P3m1 with 12 atoms in the primitive cell, and ended within 0.03 Å of the higher symmetry of space group P-6m2.", "At its size, the gap in r²SCAN+rVV10 is typically 20 to 40% too narrow, by our tests, and can be under half the real one."]}, "run_times": {"this_property": ["r²SCAN+rVV10 finite-difference Γ-point phonons with their ground state (12 atoms, 200 k-points): 2.1 min on 16 vCPUs (AMD EPYC).", "r²SCAN DFPT permittivity and Born charges with their ground state (12 atoms, 200 k-points, further k-points of its own for the field's response): 32 s on 16 vCPUs (AMD EPYC).", "Together these used 42 vCPU-minutes."]}}